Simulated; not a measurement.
{"material": "Pnma IrGe(001) on Fd-3m PrPt₂(100)", "family": "joints between two conductors", "design": {"substrate": "PrPt2", "film": "IrGe", "fit": 1}, "method": "One abrupt interface between two stoichiometric slabs in vacuum, at 0 K, with the film strained to the substrate. Indices are on the axes of each space group's standard setting. Each crystal was relaxed beforehand in r²SCAN+rVV10 in VASP. The learned potential PET-MAD ranked its faces and endings, and with D3 chose the arrangement, and but for magnetic metals and some other magnets set the film's thinning and inner displacements and each slab's far face, which DFT holds as they are. r²SCAN+rVV10 in our DFT code (PAW, 480 eV, dipole correction) relaxed up to 6 Å on each side of the interface, and the same atoms of each slab alone, for up to three pairs of endings. The values are those of the pair with the highest work of separation less the cost of its two cuts, which is the potential's less what the bare slabs gain in DFT.", "check_against_measurements": {"summary": "The works were compared with published values for 30 pairs. The 6 pairs of solid elements, whose values rest on estimated surface energies, were 0.27 J/m² off (root mean square), but the 24 of a metal on a carbide, nitride or boride, mostly measured as liquid drops and then raised by 28% (the median by which the solid metals' calculated surface energies exceed their liquids' measured surface tensions), were 1.3 J/m² too high on average, and their differences hardly beat predicting none (1.15 against 1.26 J/m²). The work functions of 41 faces, nearly all of elements, were 0.31 eV off, and 0.11 eV too low on average. Works between other compounds, and the distance, are unchecked. About a fifth of the library was added after this comparison: most of its magnets, ordered alloys and semimetals, every crystal of over 24 atoms, and those with Pr, Nd or a noble gas.", "properties": {"work of separation": {"bar": "missed, with an error in a change of 1.18 J/m², against a bar of 0.45 and 1.44 for predicting no change", "least_change_taken_as_resolved": "1.45 J/m²"}, "contact potential": {"bar": "missed, with an error in a change of 0.41 eV, against a bar of 0.30 and 0.82 for predicting no change", "least_change_taken_as_resolved": "0.45 eV"}}}, "warnings": ["The 4f electrons of Pr are held in the core, as for a trivalent atom, by pslibrary's PAW files with an added f projector that was set by agreement with VASP.", "Nothing tests how far the two crystals would react in time, or whether this interface could be grown. Other faces, endings or oxygen contents can give very different values."], "substrate": {"formula": "PrPt2", "space_group": "Fd-3m", "lattice_lengths_A": [7.769, 7.769, 7.769], "face": "(100)", "cells_in_the_ending": 1, "outer_planes_before_relaxing": "Pr, Pt₂ at 1.0 Å, Pr at 1.9 Å, Pt₂ at 2.9 Å", "on_the_relaxed_bare_face": "each element's outermost atom lies at a depth of 0.0 Å for Pr and 0.9 Å for Pt", "bare_work_function_eV": 2.85}, "film": {"formula": "IrGe", "space_group": "Pnma", "lattice_lengths_A": [5.56, 3.551, 6.255], "face": "(001)", "cells_in_the_ending": 1, "outer_planes_before_relaxing": "Ge, Ir at 0.8 Å, Ir at 1.3 Å, Ge at 2.2 Å", "on_the_relaxed_bare_face": "each element's outermost atom lies at a depth of 0.0 Å for Ge and 0.6 Å for Ir", "note": "The lattice lengths are the unstrained crystal's, and the bare levels the strained film's.", "bare_work_function_eV": 4.73}, "fit": "3 cells of IrGe(001) on 2 of PrPt₂(100), with [100] along [011], in 60.4 Å² and 84 atoms; the film is strained by +3.1% and −1.2% in the plane and −1.0% along its normal", "values": {"work_of_separation_J_per_m2": 3.12, "shortest_distance_across_A": 2.43, "contact_potential_eV": 1.88}, "standard_errors": {"contact_potential_eV": 0.41}, "definitions": {"work_of_separation_J_per_m2": "The energy to part the interface into two relaxed slabs, with the film still strained.", "shortest_distance_across_A": "The shortest distance between an atom of the substrate and one of the film.", "contact_potential_eV": "The film's work function less the substrate's, on the bare faces that join.", "standard_errors": "Rough allowances for tied endings, a field in a slab, charge in r²SCAN's bands or a semimetal's gap on the k-mesh. They aren't statistical, and leave out the method's own error."}, "search": ["the learned potential PET-MAD, with D3's dispersion, relaxed 32 placings of 3 pairs of endings, and has a work of separation of 3.19 J/m² for this one", "PrPt₂ ends, before relaxing and in one cell of its face, in Pr, Pt₂ at 1.0 Å, Pr at 1.9 Å, Pt₂ at 2.9 Å", "IrGe ends, before relaxing and in one cell of its face, in Ge, Ir at 0.8 Å, Ir at 1.3 Å, Ge at 2.2 Å", "the potential has no spin, and was given La in place of Pr"], "other_endings": ["in the same DFT with PrPt₂ ending in Pt, Pr at 1.0 Å, Pt₂ at 1.9 Å, Pr at 2.9 Å (the cut goes through a plane of Pt₂, and leaves it partly filled, with Pt), which ranks 0.14 J/m² behind: contact potential +1.06 eV and work of separation 3.11 J/m², with a bare work function of 3.67 eV for PrPt₂ and Ge–Pt nearest across (its joined cell's furthest atom, of Ge, moved 0.66 Å)", "in the same DFT with PrPt₂ ending in Pt₂, Pr at 1.0 Å, Pt₂ at 1.9 Å, Pr at 2.9 Å, which ranks 0.48 J/m² behind: contact potential +0.50 eV and work of separation 2.73 J/m², with a bare work function of 4.23 eV for PrPt₂ and Ge–Pt nearest across (its joined cell's furthest atom, of Pr, moved 1.22 Å; less sure, for a rearranged joined cell)", "another pair of endings ties with the first, in this ranking or in the potential's alone, so its values could have come first"], "bonding": "shortest distance across 2.43 Å (Ge–Pt, the film's atom first); contacts within 1.17 times their covalent radii and 0.7 Å of both atoms' shortest: Ge–Pt 8.3 per nm² at 2.43–2.93 Å, Ir–Pr 11.6 per nm² at 2.82–3.44 Å, Ir–Pt 1.7 per nm² at 3.03 Å, Ge–Pr 8.3 per nm² at 3.04–3.22 Å", "structure": {"cell_A": [[5.493, 0.0, 0.0], [0.0, 10.987, 0.0], [0.0, 0.0, 36.0]], "symbols": "Pt Pt Pr Pt Pt Pr Pt Pt Pr Pt Pt Pr Pt Pt Pr Pt Pt Pr Pt Pt Pr Pt Pt Pr Pt Pt Pr Pt Pt Pr Pt Pt Pr Pt Pt Pr Ge Ir Ir Ge Ge Ir Ir Ge Ge Ir Ir Ge Ge Ir Ir Ge Ge Ir Ir Ge Ge Ir Ir Ge Ge Ir Ir Ge Ge Ir Ir Ge Ge Ir Ir Ge Ge Ir Ir Ge Ge Ir Ir Ge Ge Ir Ir Ge", "substrate_atoms": 36, "positions_from_the_learned_potential_A": [[4.19, 0.0, 6.55], [1.31, 10.99, 6.54], [0.01, 2.75, 6.83], [2.75, 1.38, 8.39], [2.75, 4.11, 8.38], [5.49, 0.0, 9.21], [1.37, 2.74, 10.28], [4.13, 2.75, 10.27], [2.75, 0.0, 11.25], [5.48, 4.11, 12.22], [0.01, 1.4, 12.29], [2.71, 2.72, 13.28], [4.12, 0.02, 14.21], [1.39, 0.03, 14.26], [5.44, 2.74, 15.43], [2.79, 1.32, 16.31], [2.68, 4.09, 16.02], [0.03, 10.71, 17.2], [4.19, 5.49, 6.55], [1.31, 5.49, 6.54], [0.01, 8.25, 6.83], [2.75, 6.87, 8.39], [2.75, 9.6, 8.38], [5.49, 5.49, 9.21], [1.37, 8.24, 10.28], [4.13, 8.24, 10.27], [2.75, 5.49, 11.25], [0.02, 9.64, 12.24], [5.48, 6.87, 12.2], [2.76, 8.26, 13.12], [4.14, 5.47, 14.15], [1.37, 5.49, 14.1], [0.02, 8.27, 14.97], [2.7, 6.85, 16.02], [2.81, 9.53, 16.17], [5.45, 5.91, 17.2], [0.31, 8.58, 29.46], [4.17, 10.41, 28.79], [1.45, 10.41, 28.36], [3.08, 8.58, 27.6], [5.21, 10.41, 26.55], [1.39, 8.57, 25.8], [4.13, 8.58, 25.28], [2.43, 10.4, 24.49], [0.34, 8.59, 23.47], [4.11, 10.38, 22.62], [1.37, 10.44, 22.15], [3.0, 8.59, 21.32], [5.16, 10.43, 20.35], [1.38, 8.59, 19.44], [4.21, 8.51, 18.95], [2.74, 10.44, 18.51], [0.31, 1.25, 29.46], [4.17, 3.08, 28.79], [1.45, 3.09, 28.36], [3.08, 1.25, 27.6], [5.21, 3.08, 26.55], [1.39, 1.25, 25.8], [4.13, 1.25, 25.28], [2.43, 3.08, 24.49], [0.34, 1.26, 23.47], [4.17, 3.07, 22.69], [1.45, 3.08, 22.21], [3.04, 1.25, 21.38], [5.33, 3.01, 20.43], [1.32, 1.2, 19.51], [4.05, 1.49, 19.03], [2.27, 3.09, 18.2], [0.31, 4.92, 29.46], [4.17, 6.75, 28.79], [1.45, 6.75, 28.36], [3.08, 4.92, 27.6], [5.21, 6.75, 26.55], [1.39, 4.91, 25.8], [4.13, 4.92, 25.28], [2.43, 6.74, 24.49], [0.34, 4.93, 23.47], [4.12, 6.82, 22.65], [1.37, 6.75, 22.16], [3.04, 4.94, 21.5], [5.18, 6.7, 20.36], [1.32, 4.91, 19.65], [4.02, 4.63, 19.2], [2.62, 6.69, 18.48]], "relaxed_positions_A": [[4.19, 0.0, 6.55], [1.31, 10.99, 6.54], [0.01, 2.75, 6.83], [2.75, 1.38, 8.39], [2.75, 4.11, 8.38], [5.49, 0.0, 9.21], [1.37, 2.74, 10.28], [4.13, 2.75, 10.27], [2.75, 0.0, 11.25], [5.49, 4.1, 12.22], [0.0, 1.4, 12.26], [2.72, 2.73, 13.27], [4.11, 0.02, 14.18], [1.37, 0.03, 14.2], [5.44, 2.79, 15.34], [2.76, 1.34, 16.25], [2.74, 4.13, 16.0], [-0.01, 10.74, 17.12], [4.19, 5.49, 6.55], [1.31, 5.49, 6.54], [0.01, 8.25, 6.83], [2.75, 6.87, 8.39], [2.75, 9.6, 8.38], [5.49, 5.49, 9.21], [1.37, 8.24, 10.28], [4.13, 8.24, 10.27], [2.75, 5.49, 11.25], [0.0, 9.64, 12.21], [5.49, 6.87, 12.18], [2.75, 8.26, 13.1], [4.14, 5.5, 14.1], [1.37, 5.5, 14.09], [0.02, 8.29, 14.94], [2.75, 6.88, 15.96], [2.77, 9.55, 16.1], [5.47, 5.97, 17.13], [0.33, 8.54, 29.36], [4.19, 10.37, 28.7], [1.46, 10.37, 28.27], [3.09, 8.54, 27.51], [5.23, 10.37, 26.46], [1.4, 8.53, 25.71], [4.15, 8.54, 25.18], [2.45, 10.36, 24.4], [0.35, 8.55, 23.37], [4.12, 10.36, 22.54], [1.37, 10.39, 22.06], [3.03, 8.54, 21.26], [5.17, 10.42, 20.27], [1.4, 8.54, 19.36], [4.24, 8.51, 18.9], [2.71, 10.39, 18.44], [0.33, 1.22, 29.36], [4.19, 3.04, 28.7], [1.46, 3.05, 28.27], [3.09, 1.22, 27.51], [5.23, 3.04, 26.46], [1.4, 1.21, 25.71], [4.15, 1.21, 25.18], [2.45, 3.04, 24.4], [0.35, 1.22, 23.37], [4.18, 3.04, 22.61], [1.44, 3.05, 22.13], [3.05, 1.23, 21.32], [5.33, 3.01, 20.34], [1.32, 1.18, 19.44], [4.03, 1.48, 18.99], [2.22, 3.03, 18.11], [0.33, 4.88, 29.36], [4.19, 6.71, 28.7], [1.46, 6.71, 28.27], [3.09, 4.88, 27.51], [5.23, 6.71, 26.46], [1.4, 4.87, 25.71], [4.15, 4.88, 25.18], [2.45, 6.7, 24.4], [0.35, 4.89, 23.37], [4.13, 6.75, 22.56], [1.38, 6.71, 22.06], [3.05, 4.88, 21.38], [5.18, 6.64, 20.26], [1.32, 4.87, 19.51], [4.0, 4.55, 19.07], [2.66, 6.68, 18.42]], "largest_force_eV_per_A": 0.037}, "run_times": ["structure search with the learned potential PET-MAD and D3 (84 atoms): 121 s on 16 vCPUs (Intel Xeon).", "r²SCAN+rVV10 relaxation of a slab in our DFT code, 7 runs (36 to 84 atoms): 77 to 361 s each on 16 vCPUs (AMD EPYC, Intel Xeon).", "r²SCAN+rVV10 single point of a slab in our DFT code, 7 runs (36 to 84 atoms): 40 to 551 s each on 16 vCPUs (Intel Xeon)."]}